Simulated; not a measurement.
{"reaction": "Mo(OiPr)4 → Mo(OiPr)3 + OiPr", "what": "Loss of OiPr from tetraisopropoxomolybdenum as a radical, in the gas", "ligands": {"OiPr": "isopropoxo"}, "about": "Each species is calculated as one uncharged molecule in vacuum, in its lowest form found, whatever its form in a real solid, liquid or vapour. Molecules are chosen to fill series, and some have never been made.", "series": ["Loss of OiPr from M(OiPr)4 as a radical, in the gas", "Loss of X from MoX4 as a radical, in the gas", "Loss of OiPr from Mo(OiPr)ₙ as a radical, in the gas"], "method": {"program": "The DFT code, in Gaussian basis sets, with all electrons and scalar relativity (X2C).", "structures": "Shapes, conformers and spins were searched with the learned potential OrbMol-v2. The lowest few of each spin were then relaxed in PBE0-D3(BJ), which also gave the harmonic vibrations. That used x2c-TZVPPall on C and H, and the energies' basis on other atoms.", "energies": "Single points on those structures, each with a search for lower electronic states, in x2c-TZVPPall (quadruple zeta from K on) with added diffuse functions, and with no counterpoise correction. Open shells are unrestricted, and so is a singlet where that lowers it. Each species has the spin that is lowest in ωB97M-V, which is the main method. ωB97M(2) is a double hybrid. Its second-order term can fail badly for a partly filled d shell, above all in the first row.", "thermal_terms": "An ideal gas at 1 bar, of rigid rotors with PBE0-D3(BJ)'s unscaled harmonic vibrations. The entropy of modes under about 100 cm⁻¹ is damped by Grimme's formula. Only one conformer counts, so entropies and free energies of floppy molecules are rough. All the methods share these terms, and the spin–orbit shift.", "charges_and_bond_orders": "Intrinsic charges and spin populations come from the DFT code's own form of intrinsic atomic orbitals, and bond orders are Wiberg–Mayer indices in similar orbitals.", "spin_orbit_coupling": "Its shift is that of self-consistent two-component PBE0, in a triple-zeta basis with spin–orbit core potentials on heavy atoms. A light degenerate radical has its first-order lowering instead, and a free F, Cl or Br atom has its hydride's shift plus that lowering (an atom's from the DFT code's built-in PBE atom)."}, "check_against_measurements": "This reaction counts as unchecked, as the check had too few cases like it. On 30 measured transition metals' bond enthalpies (nearly all to F, Cl or methyl, and none of them to Zr or Hf), ωB97M-V is off by a mean of 18 kJ/mol (4.8%), and passes the marks that were set beforehand.", "check_of_the_search": "Of 139 random reactions that were searched again, with 2.5 times the effort and other random starts, 0 of 263 species and 2 of 32 saddles came out over 4 kJ/mol lower. The largest fall in a barrier was 41 kJ/mol (13%). The reaction enthalpies moved by a mean of 0.1 kJ/mol (0.04%). That leaves out 1 whose repeat hadn't ended.", "doubts": ["Some of these results are doubtful; see the notes after them."], "products_less_reactants": {"enthalpy_at_298_K_kJ_per_mol": {"ωB97M-V": 322.5, "PBE0-D3(BJ)": 310.7, "r²SCAN-D4": 324.7, "ωB97M(2)": 337.4}, "agreement": "The 4 values agree on its sign. They span 27 kJ/mol, or 8% of ωB97M-V's.", "its_parts_kJ_per_mol": {"ωB97M-V electronic energy": 333.0, "spin–orbit shift": 0.0, "PBE0-D3(BJ) zero-point energy": -10.6, "heating to 298 K": 0.1}, "PBE0-D3(BJ)_entropy_at_298_K_J_per_mol_K": 198, "ωB97M-V_Gibbs_energy_at_1_bar_kJ_per_mol": {"298 K": 264, "500 K": 221, "700 K": 178}, "D3(BJ)_dispersion's_part_of_PBE0's_value_kJ_per_mol": 22.9}, "the_broken_bond_in_PBE0-D3(BJ)": {"ligand": "OiPr", "distances_Å": {"Mo–O": 1.925}, "bond_order": 0.88, "relaxed_force_constant_N_per_m": 321, "ligand's_intrinsic_charge_e": -0.4, "ligand's_Bader_charge_e": -0.56, "electronic_energy_to_part_the_unrelaxed_fragments_kJ_per_mol": 348, "their_relaxation_afterwards_kJ_per_mol": {"the rest": -21, "the ligand": -5}}, "ceilings_on_the_rate": {"method": "A rough ceiling, as no path was searched: the equilibrium constant, times the rate at which the two products would rejoin if every collision of hard spheres 5 Å across did so, and at most kT/h. A barrier to rejoining, a change of spin or the need to line up makes the real rate lower, perhaps by powers of ten. It's the forward rate alone, in the high-pressure limit, so a small molecule at a reactor's pressure can be far slower, and a surface far faster. The rates aren't checked against measurements, and an error of 10 kJ/mol changes one 8-fold at 300 °C. The methods share their entropies, whose error can be tenfold too, and isn't in the spread.", "200 °C": {"log10_of_the_rate_per_s": {"ωB97M-V": -15.2, "PBE0-D3(BJ)": -14.0, "r²SCAN-D4": -15.5, "ωB97M(2)": -16.9}, "spread_across_methods_in_powers_of_ten": 2.9, "in_ωB97M-V": {"set_by": "the products' parting", "ΔH_kJ_per_mol": 321, "log10_of_the_prefactor_of_exp(−ΔH/RT)_per_s": 20.2}}, "300 °C": {"log10_of_the_rate_per_s": {"ωB97M-V": -9.0, "PBE0-D3(BJ)": -7.9, "r²SCAN-D4": -9.2, "ωB97M(2)": -10.3}, "spread_across_methods_in_powers_of_ten": 2.4, "in_ωB97M-V": {"set_by": "the products' parting", "ΔH_kJ_per_mol": 320, "log10_of_the_prefactor_of_exp(−ΔH/RT)_per_s": 20.1}}, "400 °C": {"log10_of_the_rate_per_s": {"ωB97M-V": -4.6, "PBE0-D3(BJ)": -3.7, "r²SCAN-D4": -4.8, "ωB97M(2)": -5.7}, "spread_across_methods_in_powers_of_ten": 2.1, "in_ωB97M-V": {"set_by": "the products' parting", "ΔH_kJ_per_mol": 318, "log10_of_the_prefactor_of_exp(−ΔH/RT)_per_s": 20.1}}}, "species": [{"species": "Mo(OiPr)4", "name": "tetraisopropoxomolybdenum", "formula": "C12H28MoO4", "spin": "triplet", "⟨S²⟩_in_ωB97M-V": 2.007, "spins_tried": ["singlet", "triplet"], "electronic_energies_of_other_low_spins_over_this_one_kJ_per_mol": {"singlet": {"ωB97M-V": 7.9, "PBE0-D3(BJ)": 16.5, "r²SCAN-D4": 13.2, "ωB97M(2)": -4.4}}, "starts_relaxed": {"by the learned potential": 110, "by DFT, until clearly higher": 5}, "in_PBE0-D3(BJ)": {"bonds_to_the_centre": [{"ligand": "OiPr", "count": 2, "distances_Å": {"Mo–O": 1.883}, "bond_order": 0.91, "relaxed_force_constant_N_per_m": 362, "ligand's_intrinsic_charge_e": -0.38}, {"ligand": "OiPr", "count": 1, "distances_Å": {"Mo–O": 1.925}, "bond_order": 0.88, "relaxed_force_constant_N_per_m": 321, "ligand's_intrinsic_charge_e": -0.4}, {"ligand": "OiPr", "count": 1, "distances_Å": {"Mo–O": 1.897}, "bond_order": 0.87, "relaxed_force_constant_N_per_m": 349, "ligand's_intrinsic_charge_e": -0.38}], "angles_degrees": {"O–Mo–O": [94, 95, 111, 115, 116, 120]}, "centre's_charge_e": {"intrinsic": 1.54, "Bader": 2.22}, "centre's_intrinsic_spin_population": 1.77, "dipole_moment_D": 1.07, "highest_filled_level_eV": -4.99, "orbital_gap_eV": 4.12, "zero_point_energy_kJ_per_mol": 1028.8, "entropy_at_298_K_J_per_mol_K": 702, "strongest_harmonic_infrared_bands_[cm⁻¹,km/mol]": [[981, 140], [991, 382], [1142, 257], [1153, 276], [3129, 228]], "atoms_Å": "Mo 0.000 0.000 0.000; C 3.944 1.175 -0.226; C 2.551 1.358 -0.790; C 2.555 1.602 -2.285; O 1.803 0.182 -0.513; H 3.901 0.991 0.848; H 4.437 0.325 -0.701; H 4.548 2.068 -0.400; H 2.061 2.204 -0.295; H 3.003 0.752 -2.806; H 3.128 2.499 -2.530; H 1.535 1.736 -2.650; C 0.270 0.947 3.342; C -0.658 -0.185 2.949; C -2.108 0.248 2.890; O -0.262 -0.744 1.704; H 1.305 0.602 3.366; H 0.011 1.331 4.331; H 0.191 1.765 2.622; H -0.558 -0.999 3.677; H -2.230 1.062 2.171; H -2.745 -0.583 2.584; H -2.447 0.602 3.866; C -1.780 3.713 0.511; C -1.554 2.514 -0.390; C -1.483 2.907 -1.853; O -0.346 1.893 -0.001; H -2.710 4.224 0.253; H -0.955 4.420 0.403; H -1.832 3.409 1.557; H -2.388 1.809 -0.262; H -1.328 2.023 -2.472; H -0.654 3.600 -2.013; H -2.407 3.394 -2.173; C -1.002 -1.407 -3.443; C -1.360 -1.634 -1.989; C -0.448 -2.656 -1.330; O -1.319 -0.393 -1.305; H -1.098 -2.329 -4.020; H 0.030 -1.054 -3.524; H -1.658 -0.654 -3.881; H -2.394 -1.994 -1.925; H -0.528 -3.626 -1.824; H 0.602 -2.347 -1.405; H -0.708 -2.800 -0.278"}}, {"species": "Mo(OiPr)3", "name": "triisopropoxomolybdenum", "formula": "C9H21MoO3", "spin": "quartet", "⟨S²⟩_in_ωB97M-V": 3.758, "spins_tried": ["doublet", "quartet"], "electronic_energies_of_other_low_spins_over_this_one_kJ_per_mol": {"doublet": {"ωB97M-V": 38.2, "PBE0-D3(BJ)": 55.1, "r²SCAN-D4": 45.4, "ωB97M(2)": 30.1}}, "starts_relaxed": {"by the learned potential": 98, "by DFT, until clearly higher": 4}, "in_PBE0-D3(BJ)": {"bonds_to_the_centre": [{"ligand": "OiPr", "count": 3, "distances_Å": {"Mo–O": 1.89}, "bond_order": 0.89, "relaxed_force_constant_N_per_m": 361, "ligand's_intrinsic_charge_e": -0.41}], "angles_degrees": {"O–Mo–O": [119, 121]}, "centre's_charge_e": {"intrinsic": 1.23, "Bader": 1.77}, "centre's_intrinsic_spin_population": 2.88, "dipole_moment_D": 2.75, "highest_filled_level_eV": -5.56, "orbital_gap_eV": 4.35, "zero_point_energy_kJ_per_mol": 770.2, "entropy_at_298_K_J_per_mol_K": 599, "strongest_harmonic_infrared_bands_[cm⁻¹,km/mol]": [[631, 231], [857, 120], [997, 373], [1151, 359], [3125, 147]], "atoms_Å": "Mo 0.000 0.000 0.000; C 1.236 0.090 -3.995; C 0.405 0.745 -2.911; C -1.078 0.484 -3.100; O 0.862 0.275 -1.659; H 0.968 0.480 -4.980; H 2.297 0.277 -3.823; H 1.073 -0.990 -3.993; H 0.577 1.829 -2.941; H -1.668 0.988 -2.330; H -1.283 -0.588 -3.048; H -1.415 0.850 -4.072; C -2.324 -3.428 0.883; C -2.124 -2.173 0.058; C -3.202 -1.141 0.329; O -0.836 -1.663 0.338; H -2.301 -3.184 1.947; H -3.283 -3.896 0.653; H -1.528 -4.145 0.679; H -2.156 -2.444 -1.007; H -3.185 -0.849 1.382; H -4.191 -1.541 0.098; H -3.050 -0.247 -0.281; C -1.503 2.975 0.291; C -0.818 2.484 1.553; C -1.814 2.131 2.640; O 0.019 1.376 1.297; H -2.199 2.219 -0.086; H -2.073 3.885 0.489; H -0.770 3.193 -0.487; H -0.162 3.282 1.924; H -2.495 1.352 2.288; H -2.407 3.003 2.924; H -1.295 1.760 3.524"}}, {"species": "OiPr", "name": "isopropoxyl radical", "formula": "C3H7O", "smiles": "CC(C)[O]", "spin": "doublet", "⟨S²⟩_in_ωB97M-V": 0.754}], "notes_on_the_results": {"doubts": ["The methods disagree on the spin of Mo(OiPr)4: the singlet is lower in ωB97M(2). Every value is for the triplet."]}, "run_times": ["search over shapes, conformers and spins, with the learned potential OrbMol-v2, 3 runs (11 to 45 atoms): 14 to 1,410 s each on 4 vCPUs (AMD EPYC).", "PBE0-D3(BJ) relaxations and vibrations, in the DFT code, 2 runs (34 to 45 atoms): 1,685 to 5,708 s each on 16 vCPUs (AMD EPYC).", "single points in four functionals, with PBE0's charges and bond orders, in the DFT code, 4 runs (34 to 45 atoms): 226 to 846 s each on 16 vCPUs (AMD EPYC).", "PBE0-D3(BJ) relaxations and vibrations, in the DFT code (11 atoms): 35 s on 4 vCPUs (AMD EPYC).", "single points in four functionals, with PBE0's charges and bond orders, in the DFT code (11 atoms): 49 s on 4 vCPUs (AMD EPYC).", "PBE0 single points without and with spin–orbit coupling, in the DFT code, 2 runs (34 to 45 atoms): 115 to 262 s each on 16 vCPUs (AMD EPYC).", "PBE0 single points without and with spin–orbit coupling, in the DFT code (11 atoms): 33 s on 4 vCPUs (AMD EPYC).", "PBE0-D3(BJ) single points of the two unrelaxed fragments, in the DFT code (34 atoms): 14 s on 16 vCPUs (AMD EPYC)."]}